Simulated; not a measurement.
{"molecule": "TiBr2", "what": "How titanium dibromide ionises, takes up an electron and breaks into ions, in the gas", "formula": "Br2Ti", "about": "Each species is calculated as one molecule in vacuum, in its lowest form found. Molecules are chosen to fill series, and some have never been made.", "series": ["The ions of MBr2, in the gas", "The ions of TiBrX, in the gas", "The ions of TiX2, in the gas", "The ions of TiCp₂₋ₙBrₙ, in the gas", "The ions of TiClₙBr2, in the gas", "The ions of TiCl₂₋ₙBrₙ, in the gas", "The ions of TiBrₙ, in the gas", "Ions by the loss of Br from MBr2, in the gas", "Ions by the loss of Br from TiBrX, in the gas", "Ions by the loss of X from TiBrX, in the gas", "Ions by the loss of X from TiX2, in the gas", "Ions by the loss of Br from TiClₙBr2, in the gas", "Ions by the loss of Br from TiBrₙ, in the gas"], "method": {"program": "PySCF 2.15.1, with density fitting. Our own code converges most of its orbitals, by direct minimisation, moves the atoms, and does some of its sums in a faster order.", "structures": "Relaxed in ωB97X-D3(BJ) and def2-TZVP (def2-SVP on C and H past 12 atoms), with core potentials beyond Kr, and with diffuse s and p functions for an anion. Differences of its forces gave the harmonic vibrations. Hirshfeld's charges and spins rest on spherical, spin-restricted Hartree–Fock atoms in their ground configurations, with fractional fillings.", "search": "A neutral's shapes, conformers and spins were searched with the learned potential OrbMol-v2, and then with DFT. Each ion was relaxed in its likely spins, first in def2-SVP, from the neutral's structure, from forms that the potential proposed and, with up to 8 atoms, from stretched and bent ones. It's the lowest form that any start reached, even if its bonds changed. Other isomers weren't searched for, and may lie lower.", "energies": "Differences of single points on those structures, with all electrons and scalar relativity (X2C), in x2c-TZVPPall with diffuse s, p and d functions (on H, x2c-TZVPall with a diffuse s). Each electronic state is the lowest found in ωB97X-D3(BJ), and the other methods start from it. Open shells are unrestricted, and so is a singlet where that was found to lower it. The main method is ωB97M-V, whose VV10 term is added after convergence, and B2GP-PLYP is a double hybrid. Each species has the spin that is lowest in ωB97M-V, unless all three other functionals put another lower. PBE0, and r²SCAN more so, tend to spread a hole or an extra electron too widely, which makes such ions too stable. An anion counts only if it holds its electron, in ωB97M-V and at its own structure, since the energy of one that doesn't depends on the basis.", "CCSD(T)": "On BHandHLYP's determinant of the same state, in x2c-QZVPPall with diffuse s to f functions (on H, x2c-TZVPPall with diffuse s and p). The empty orbitals are cut to the natural ones with fillings over about 10⁻⁴, and MP2 adds the rest. The valence is correlated, with the outer core of groups 1 to 12 and the filled d shell of groups 13 and 14. It isn't extrapolated to a complete basis.", "shared_terms": "Every method's value includes the same spin–orbit shift, from two-component X2C with Boettger's screening, in a split-valence basis, with 30% exact and 70% non-collinear Slater exchange, whose spin part is scaled where a transition metal's spin would otherwise change. In tests that scaling itself lowered a state by up to 0.14 eV (2% of an ionisation energy), and which states had it isn't recorded. The shift can also miss much of a degenerate level's lowering, which matters most in small radicals of heavy metals. Adiabatic values and thresholds are for 0 K, with the same unscaled zero-point energies. Vertical ones have none. An affinity is positive where the anion lies below the neutral.", "neutrals_whose_search_was_refined_in_PBE0-D3(BJ)_in_dft": ["TiBr2", "TiBr"]}, "checks_against_measurements": ["On 24 measured vertical ionisation energies of transition metals' compounds (d⁰ and d¹⁰ halides and oxides, metallocenes and two carbonyls), ωB97M-V is off by a mean of 0.22 eV (2.3%), which passes the limit of 5% that was set beforehand, as do its trends. Its mean signed error is -0.7%, and its largest is 0.64 eV. Its differences between related molecules are 32% off, and 27 of the 30 that are clearly not zero have the right sign. The other methods' mean errors are PBE0-D3(BJ) 3.5% on 24, r²SCAN-D4 4.2% on 24, B2GP-PLYP-D3(BJ) 4.2% on 24, CCSD(T) 1.6% on 16.", "On 23 measured adiabatic ionisation energies of transition metals' compounds (small oxides, carbonyls, Cp compounds and three monofluorides), ωB97M-V is off by a mean of 0.22 eV (2.9%), which passes the limit of 5% that was set beforehand, as do its trends. It had no case like this one, so this counts as unchecked.", "On 36 measured adiabatic electron affinities of transition metals' compounds (mostly oxides and carbonyls, with only two halides), ωB97M-V is off by a mean of 0.20 eV (9.8%), which passes the limit of 12% that was set beforehand, as do its trends. It had no case like this one, so this counts as unchecked.", "On 14 measured vertical detachment energies (two thirds of them of metal halides' closed-shell anions), ωB97M-V is off by a mean of 0.13 eV (2.7%), but that is too few to judge. It gave no value for 1 more. Its mean signed error is -2.0%, and its largest is 0.22 eV. Its differences between related molecules are 17% off, and 5 of the 5 that are clearly not zero have the right sign. The other methods' mean errors are PBE0-D3(BJ) 11.1% on 14, r²SCAN-D4 15.0% on 14, B2GP-PLYP-D3(BJ) 5.4% on 14, CCSD(T) 1.2% on 14.", "On 16 measured thresholds of dissociative ionisation (of halomethanes, three hydrides and three carbonyls), ωB97M-V is off by a mean of 0.25 eV (2.1%), which passes the limit of 3% that was set beforehand, as do its trends. It had no case like this one, so this counts as unchecked.", "Vertical affinities and the other thresholds have no check of their own."], "check_of_the_search": "120 of these molecules, of up to 25 atoms, were drawn at random and calculated again from other starts, with twice the search. Of 63 main-group ones, 59 kept their ionisation energies and adiabatic affinity within 0.05 eV (about 0.5% of an ionisation energy), and in 1 a value changed by over 0.2 eV or only one search found the ion. Of 57 with a transition metal, 54 kept their ionisation energies and adiabatic affinity within 0.05 eV (about 0.5% of an ionisation energy), and in none a value changed by over 0.2 eV or only one search found the ion.", "check_in_a_second_code": "Psi4 1.11 repeated ωB97M-V's single points for 56 small molecules drawn at random, from its own first guess and with no search for the electronic state. Of 99 adiabatic ionisation energies and affinities, 88 agree within 0.02 eV (about 0.2% of an ionisation energy, or 1% of an affinity), and 9 differ by over 0.1 eV. In 8 of those Psi4's total energies are the higher, as they would be if it stopped in a higher state. The median difference is 0.3 meV. ", "doubts": ["Some of these results are doubtful; see the notes after them."], "ionisation": {"vertical_ionisation_energy": {"eV": {"ωB97M-V": 8.42, "PBE0-D3(BJ)": 8.28, "r²SCAN-D4": 8.15, "B2GP-PLYP-D3(BJ)": 8.29, "CCSD(T)": 8.35}, "agreement": "They agree on its sign, and span 0.27 eV (3% of ωB97M-V's).", "of_which_eV": {"spin–orbit": -0.01}}, "adiabatic_ionisation_energy": {"eV": {"ωB97M-V": 8.11, "PBE0-D3(BJ)": 7.97, "r²SCAN-D4": 7.81, "B2GP-PLYP-D3(BJ)": 7.97, "CCSD(T)": 8.0}, "agreement": "They agree on its sign, and span 0.30 eV (4% of ωB97M-V's).", "of_which_eV": {"zero-point": 0.01, "spin–orbit": -0.01}}, "the_ion's_relaxation_from_the_neutral's_structure_in_ωB97M-V_eV": -0.33, "the_orbital_that_is_emptied_in_ωB97M-V": {"percent_on": {"Ti 3d": 61, "Ti 4s": 30, "Br 4p": 5}, "rms_radius_Å": 1.4, "without_that_electron_it_is_a": "doublet"}}, "attachment": {"vertical_electron_affinity": {"eV": {"ωB97M-V": 1.45, "PBE0-D3(BJ)": 1.15, "r²SCAN-D4": 1.22, "B2GP-PLYP-D3(BJ)": 1.2, "CCSD(T)": 1.39}, "agreement": "They agree on its sign, and span 0.30 eV (21% of ωB97M-V's).", "of_which_eV": {"spin–orbit": 0.0}}, "adiabatic_electron_affinity": {"eV": {"ωB97M-V": 1.41, "PBE0-D3(BJ)": 1.49, "r²SCAN-D4": 1.53, "B2GP-PLYP-D3(BJ)": 1.35, "CCSD(T)": 1.31}, "agreement": "They agree on its sign, and span 0.22 eV (16% of ωB97M-V's).", "of_which_eV": {"zero-point": 0.01, "spin–orbit": 0.0}}, "anion's_vertical_detachment_energy": {"eV": {"ωB97M-V": 1.58, "PBE0-D3(BJ)": 1.71, "r²SCAN-D4": 1.76, "B2GP-PLYP-D3(BJ)": 1.54, "CCSD(T)": 1.53}, "agreement": "They agree on its sign, and span 0.23 eV (15% of ωB97M-V's).", "of_which_eV": {"spin–orbit": 0.0}}, "the_ion's_relaxation_from_the_neutral's_structure_in_ωB97M-V_eV": 0.05, "the_extra_electron's_orbital_in_the_relaxed_anion_in_ωB97M-V": {"percent_on": {"Ti 3d": 94}, "rms_radius_Å": 1.2, "without_that_electron_it_is_a": "triplet"}}, "breaking": {"a_threshold_is": "The least energy that an electron has to bring, for two parts at rest in their lowest forms. An ion can appear later than that, since no barrier or rate of breaking is calculated, and attachment happens only at the molecule's resonances, which aren't calculated either. A negative threshold means that the step gives out energy. To break a bond into neutrals or an ion pair, an electron usually has to excite the molecule first, which can take several eV more than the energy given. Only the breaks that are listed were calculated, and another, such as one within a ligand or the loss of H2 or HX, may need less.", "breaks": [{"parts": [{"species": "TiBr", "name": "titanium monobromide", "spins": {"TiBr": "quartet", "TiBr⁺": "triplet", "TiBr⁻": "triplet"}, "in_ωB97M-V_eV": {"adiabatic ionisation energy": 6.9, "adiabatic electron affinity": 1.23}}, {"species": "Br", "name": "bromine atom", "spins": {"Br": "doublet", "Br⁺": "triplet", "Br⁻": "singlet"}, "in_ωB97M-V_eV": {"adiabatic ionisation energy": 11.71, "adiabatic electron affinity": 3.23}}], "thresholds": [{"bond dissociation energy at 0 K": "TiBr2 → TiBr + Br", "eV": {"ωB97M-V": 4.29, "PBE0-D3(BJ)": 4.31, "r²SCAN-D4": 4.37, "B2GP-PLYP-D3(BJ)": 4.44, "CCSD(T)": 4.5}, "agreement": "They agree on its sign, and span 0.21 eV (5% of ωB97M-V's).", "of_which_eV": {"zero-point": -0.02, "spin–orbit": -0.15}}, {"dissociative ionisation": "e⁻ + TiBr2 → TiBr⁺ + Br + 2 e⁻", "eV": {"ωB97M-V": 11.19, "PBE0-D3(BJ)": 11.34, "r²SCAN-D4": 11.4, "B2GP-PLYP-D3(BJ)": 11.37, "CCSD(T)": 11.48}, "agreement": "They agree on its sign, and span 0.29 eV (3% of ωB97M-V's).", "of_which_eV": {"zero-point": -0.02, "spin–orbit": -0.15}, "dissociation_energy_of_TiBr2⁺_into_these_in_ωB97M-V_eV": 3.08}, {"dissociative ionisation": "e⁻ + TiBr2 → TiBr + Br⁺ + 2 e⁻", "eV": {"ωB97M-V": 16.0, "PBE0-D3(BJ)": 16.06, "r²SCAN-D4": 16.18, "B2GP-PLYP-D3(BJ)": 16.11, "CCSD(T)": 16.17}, "agreement": "They agree on its sign, and span 0.18 eV (1% of ωB97M-V's).", "of_which_eV": {"zero-point": -0.02, "spin–orbit": -0.2}, "dissociation_energy_of_TiBr2⁺_into_these_in_ωB97M-V_eV": 7.9}, {"dissociative attachment": "e⁻ + TiBr2 → TiBr⁻ + Br", "eV": {"ωB97M-V": 3.07, "PBE0-D3(BJ)": 3.28, "r²SCAN-D4": 3.43, "B2GP-PLYP-D3(BJ)": 3.24, "CCSD(T)": 3.14}, "agreement": "They agree on its sign, and span 0.36 eV (12% of ωB97M-V's).", "of_which_eV": {"zero-point": -0.03, "spin–orbit": -0.15}, "dissociation_energy_of_TiBr2⁻_into_these_in_ωB97M-V_eV": 4.47}, {"dissociative attachment": "e⁻ + TiBr2 → TiBr + Br⁻", "eV": {"ωB97M-V": 1.06, "PBE0-D3(BJ)": 1.05, "r²SCAN-D4": 1.04, "B2GP-PLYP-D3(BJ)": 1.2, "CCSD(T)": 1.24}, "agreement": "They agree on its sign, and span 0.20 eV (19% of ωB97M-V's).", "of_which_eV": {"zero-point": -0.02, "spin–orbit": 0.0}, "dissociation_energy_of_TiBr2⁻_into_these_in_ωB97M-V_eV": 2.47}, {"ion pair": "e⁻ + TiBr2 → TiBr⁺ + Br⁻ + e⁻", "eV": {"ωB97M-V": 7.96, "PBE0-D3(BJ)": 8.08, "r²SCAN-D4": 8.07, "B2GP-PLYP-D3(BJ)": 8.13, "CCSD(T)": 8.22}, "agreement": "They agree on its sign, and span 0.26 eV (3% of ωB97M-V's).", "of_which_eV": {"zero-point": -0.02, "spin–orbit": 0.0}}]}], "notes": ["In ωB97M-V the lowest dissociative ionisation here is e⁻ + TiBr2 → TiBr⁺ + Br + 2 e⁻, at 11.19 eV. It's the lowest in the other methods too.", "In ωB97M-V the lowest dissociative attachment here is e⁻ + TiBr2 → TiBr + Br⁻, at 1.06 eV. It's the lowest in the other methods too."]}, "structures": [{"species": "TiBr2", "spin": "triplet", "⟨S²⟩_in_ωB97M-V": 2.0, "spins_relaxed": ["singlet", "triplet"], "electronic_energies_of_other_low_spins_over_this_one_eV": {"singlet": {"ωB97M-V": 0.36, "PBE0-D3(BJ)": 0.42, "r²SCAN-D4": 0.47, "B2GP-PLYP-D3(BJ)": 0.45, "note": "This is a mixture of spins (⟨S²⟩ is 1.00 in ωB97M-V), so the pure singlet's gap may differ much. It's probably about twice as large."}}, "in_ωB97X-D3(BJ)": {"parts": [{"part": "Ti", "count": 1, "Hirshfeld_charge_e": 0.46, "Hirshfeld_spin": 1.97}, {"part": "Br", "count": 2, "distances_Å": {"Ti–Br": 2.393}, "Hirshfeld_charge_e": -0.23, "Hirshfeld_spin": 0.02}], "angles_degrees": {"Br–Ti–Br": [180]}, "zero_point_energy_eV": 0.041, "harmonic_wavenumbers_cm⁻¹": "27 29 206 403", "atoms_Å": "Ti 0.000 0.000 0.000; Br -1.987 0.545 1.216; Br 1.987 -0.546 -1.216"}}, {"species": "TiBr2⁺", "spin": "doublet", "⟨S²⟩_in_ωB97M-V": 0.76, "spins_relaxed": ["doublet", "quartet"], "starts_relaxed": {"by the learned potential": 20, "by DFT": 7}, "in_ωB97X-D3(BJ)": {"parts": [{"part": "Ti", "count": 1, "Hirshfeld_charge_e": 0.88, "Hirshfeld_spin": 1.04}, {"part": "Br", "count": 2, "distances_Å": {"Ti–Br": 2.263}, "Hirshfeld_charge_e": 0.06, "Hirshfeld_spin": -0.02}], "angles_degrees": {"Br–Ti–Br": [122]}, "zero_point_energy_eV": 0.055, "harmonic_wavenumbers_cm⁻¹": "62 361 462", "atoms_Å": "Ti 0.000 0.000 0.000; Br -2.248 -0.062 0.256; Br 1.039 -0.975 -1.759"}}, {"species": "TiBr2⁻", "spin": "quartet", "⟨S²⟩_in_ωB97M-V": 3.75, "spins_relaxed": ["doublet", "quartet"], "electronic_energies_of_other_low_spins_over_this_one_eV": {"doublet": {"ωB97M-V": -0.08, "PBE0-D3(BJ)": 0.25, "r²SCAN-D4": 0.27, "B2GP-PLYP-D3(BJ)": 0.15}}, "starts_relaxed": {"by the learned potential": 32, "by DFT": 12}, "in_ωB97X-D3(BJ)": {"parts": [{"part": "Ti", "count": 1, "Hirshfeld_charge_e": -0.11, "Hirshfeld_spin": 2.86}, {"part": "Br", "count": 2, "distances_Å": {"Ti–Br": 2.531}, "Hirshfeld_charge_e": -0.45, "Hirshfeld_spin": 0.07}], "angles_degrees": {"Br–Ti–Br": [180]}, "zero_point_energy_eV": 0.033, "harmonic_wavenumbers_cm⁻¹": "31 32 159 308", "atoms_Å": "Ti 0.000 0.000 0.000; Br -2.105 0.539 1.298; Br 2.105 -0.535 -1.299"}}], "notes_on_the_results": {"doubts": ["The methods disagree on the spin of TiBr2⁻: the doublet is lower in ωB97M-V, by up to 0.08 eV. The relaxed TiBr2⁻ is taken as the quartet in every method.", "The methods disagree on the spin of TiBr2⁻: in CCSD(T) the doublet, at the neutral's structure, is 0.09 eV below the relaxed quartet that is given, in electronic energy.", "In r²SCAN-D4, TiBr⁺ slid away from the electronic state that it started in.", "In the reference determinant of B2GP-PLYP-D3(BJ), TiBr2⁻ at the neutral's structure is a mixture of spins (⟨S²⟩ is 1.00, against 0.75 for a pure doublet), which makes B2GP-PLYP-D3(BJ) less sure."]}, "run_times": ["ωB97X-D3(BJ) relaxations of a neutral species, with its vibrations, and its single points in four functionals and with spin–orbit coupling, and its ions at that structure, its Hartree–Fock orbitals and its dipole in small fields, in PySCF, 3 runs (1 to 3 atoms): 18 to 845 s each on 4 vCPUs (AMD EPYC).", "CCSD(T) in a quadruple-zeta basis, in PySCF, 3 runs (3 atoms): 342 to 881 s each on 8 vCPUs (AMD EPYC).", "search over the ions' shapes, conformers and spins, with the learned potential OrbMol-v2 (3 atoms): 17 s on 4 vCPUs (Intel Xeon).", "ωB97X-D3(BJ) relaxations of a cation, with its vibrations, and its single points in four functionals and with spin–orbit coupling, in PySCF, 3 runs (1 to 3 atoms): 17 to 528 s each on 4 vCPUs (AMD EPYC, Intel Xeon).", "ωB97X-D3(BJ) relaxations of an anion, with its vibrations, and its single points in four functionals and with spin–orbit coupling, in PySCF, 3 runs (1 to 3 atoms): 22 to 821 s each on 4 vCPUs (AMD EPYC, Intel Xeon).", "CCSD(T) in a quadruple-zeta basis, in PySCF, 6 runs (1 to 2 atoms): 13 to 191 s each on 4 vCPUs (AMD EPYC)."]}